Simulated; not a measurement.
{"formula": "SrPbZn2F8", "space_group": "I-4", "property": "spin–orbit splittings at the band edges", "method": {"name": "r²SCAN with spin–orbit coupling", "program": "dft", "known_error": "In our tests on 11 semiconductors with no atom heavier than tellurium, r²SCAN's split-off energies were typically 5% under the measured ones (in Carrier and Wei, arXiv:cond-mat/0403409), while its gaps are usually too narrow, and its spin splittings have had only one test against measurement (Sakano et al., arXiv:1205.3005)."}, "notes": ["The bands, and so the gap, were made self-consistent with spin–orbit coupling, with no atom moved.", "Coordinates of k are in the reciprocal axes of the conventional cell.", "The remaining notes are on the crystal's structure and ground state.", "Without spin–orbit coupling, the gap in r²SCAN of a halide of Tl or Pb is typically about 10% too narrow.", "With spin–orbit coupling a gap in r²SCAN is usually too narrow, so it needn't be nearer the real one than the gap without."], "structure": {"cell": {"a": 5.476, "c": 11.723}, "sites": [["Sr", "2a", 0, 0, 0], ["Pb", "2c", 0, 0.5, 0.25], ["Zn", "2b", 0, 0, 0.5], ["Zn", "2d", 0, 0.5, 0.75], ["F", "8g", 0.1615, 0.2499, 0.8368], ["F", "8g", 0.1675, 0.7497, 0.4162]], "relaxed_in": "r²SCAN", "starting_structure": "a calculated one from the Alexandria database"}, "values": {"r²SCAN_gap_without_the_coupling_eV": 5.44, "r²SCAN_gap_with_the_coupling_eV": 5.11, "valence_top_at": "zone-boundary point k = (0, 0, 1)", "conduction_bottom_at": "zone-boundary point k = (0, 0, 1)", "valence_spin_splitting_meV": 3, "valence_spin_splitting_coefficient_α_eV_Å": "under 0.05", "conduction_spin_splitting_meV": 0, "conduction_spin_splitting_coefficient_α_eV_Å": 0.09}, "ground_state": {"method": "r²SCAN", "program": "dft", "energy_above_hull_meV_per_atom": 23, "magnetic_order": "none"}, "notes_on_the_results": {"notes": ["Without the coupling, neither edge is a threefold level that lies clear of the other bands, so no split-off energy is given.", "Spins at the valence edge: the band's two branches lie 2.9 meV apart. The edge lies 0.068 Å⁻¹ from the zone-boundary point k = (0, 0, 1), where time reversal makes them meet, and under 1 meV higher than the band there. Near that point they have no splitting that is linear in k, or one with a coefficient under 0.05 eV Å. The fit gives about 0.021, which is too small to be resolved here.", "Spins at the conduction edge: the band's two branches lie within 1 meV of each other. Near the zone-boundary point k = (0, 0, 1) they part by 2αk, with a linear coefficient α of 0.09 eV Å across [0 0 1] and next to nothing along it. The spins turn the opposite way to k as k goes round the point, in Dresselhaus's pattern. Their component along any one axis makes up at most 50% of their squared length, with each direction of k weighted by its splitting squared. Rashba's pattern makes up 0% of the spins' squared length, with the same weights."]}, "run_times": {"this_property": ["r²SCAN+SOC single point with band energies (12 atoms, 75 k-points, with a search for the band edges over many further k-points): 26 s on 16 vCPUs (Intel Xeon)."]}}